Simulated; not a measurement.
{"formula": "TbAl3Cl12", "space_group": "P3_112", "property": "band gap", "method": {"name": "HSE06, without phonons or spin–orbit coupling", "program": "our DFT code"}, "notes": ["Real 4f levels can lie within the gap, and absorb light below it.", "The remaining notes are on the crystal's structure and ground state.", "Tb is calculated as trivalent, with its 4f electrons held in the core, so their moment and levels are left out. Its PAW file is pslibrary's, regenerated with an added f projector that was set by agreement with VASP."], "structure": {"cell": {"a": 10.34, "c": 15.33}, "sites": [["Tb", "3a", 0.1691, 0.8309, "1/3"], ["Al", "3b", 0.9281, 0.0719, "5/6"], ["Al", "6c", 0.0299, 0.4423, 0.2654], ["Cl", "6c", 0.0097, 0.1754, 0.5145], ["Cl", "6c", 0.0207, 0.4787, 0.6087], ["Cl", "6c", 0.1577, 0.3384, 0.2845], ["Cl", "6c", 0.1611, 0.504, 0.8044], ["Cl", "6c", 0.2805, 0.1306, 0.3852], ["Cl", "6c", 0.5006, 0.1814, 0.8755]], "relaxed_in": "r²SCAN+rVV10", "starting_structure": "a calculated one from the Materials Project"}, "values": {"band_gap_eV": 5.65, "gap_type": "direct", "valence_top_at": "Γ", "conduction_bottom_at": "Γ", "least_direct_gap_eV": 5.65}, "ground_state": {"method": "r²SCAN+rVV10", "program": "our DFT code", "energy_above_hull_meV_per_atom": 39, "band_gap_eV": 4.67, "magnetic_order_without_4f_moments": "none"}, "notes_on_the_results": {"on_the_method": {"known_error": "In our tests on ten ionic halides to which it gave 4 to 6 eV, HSE06 was 1.1 to 2.6 eV narrower than the measured band gap."}}, "run_times": {"this_property": ["Our DFT code, HSE06 single point with band energies (48 atoms, 3 k-points, bands at 3 k-points): 5.8 min on 32 vCPUs (AMD EPYC)."]}}